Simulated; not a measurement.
{"material": "amorphous Sn₅₅In₃₉W₆ oxide", "nominal_atomic_percent": {"In": 13.61, "O": 65.1, "Sn": 19.2, "W": 2.09}, "how_its_cells_were_made": "The learned potential PET-MAD-S 1.6 cooled 6 melts of about 102 atoms (starting temperature 3500 to 3800 K) at 76 to 84 K/ps, with its pressure corrected to DFT's, to 45% of their starting temperature, and then to 300 K in a few ps. VASP, in r²SCAN+rVV10 without spin, then relaxed each glass's atoms and volume at 0 K. Springs kept the hot anions from pairing. So fast a quench leaves more disorder than a real glass has, and the composition may really crystallise or unmix.", "cell": "Number 5 of 6. One cell's values scatter about the glass's.", "atoms_in_the_cell": {"In": 14, "O": 67, "Sn": 20, "W": 2}, "structure": {"method": "A learned potential's quench, last relaxed in r²SCAN+rVV10 by our DFT code.", "cubic_cell_side_angstrom": 11.055, "positions_angstrom": {"In": [[1.23, 0.05, 8.66], [3.86, 7.51, 0.35], [8.56, 10.28, 4.59], [6.32, 10.75, 7.32], [7.02, 10.21, 1.72], [3.45, 1.03, 6.16], [5.76, 2.29, 2.41], [10.09, 2.99, 9.85], [5.67, 5.39, 3.32], [9.67, 8.66, 7.94], [3.8, 5.71, 6.81], [3.18, 4.54, 1.07], [8.7, 7.05, 2.69], [1.16, 3.25, 6.78]], "O": [[4.16, 10.18, 6.37], [1.95, 4.45, 8.43], [8.65, 2.12, 0.18], [7.89, 7.37, 7.79], [10.66, 9.92, 9.26], [3.18, 10.1, 9.31], [0.35, 1.4, 10.0], [3.69, 2.97, 5.5], [1.62, 5.07, 5.82], [7.96, 9.99, 8.57], [10.16, 5.66, 1.45], [0.11, 1.91, 1.85], [5.55, 0.63, 1.16], [2.52, 6.08, 10.8], [10.33, 8.28, 1.81], [1.66, 0.37, 5.34], [1.14, 10.35, 0.59], [10.5, 6.54, 3.88], [8.9, 10.59, 0.54], [4.66, 3.95, 10.62], [3.84, 9.79, 3.75], [3.35, 1.35, 10.47], [5.55, 6.89, 10.08], [9.98, 9.17, 5.84], [1.52, 7.71, 5.21], [2.47, 0.82, 2.32], [0.87, 9.98, 3.44], [10.4, 3.21, 7.74], [7.66, 6.48, 0.86], [7.44, 0.94, 2.89], [9.08, 3.58, 2.9], [1.59, 9.53, 7.32], [8.1, 0.53, 6.24], [2.35, 1.79, 7.86], [3.95, 9.5, 0.86], [2.88, 7.01, 8.23], [11.01, 6.94, 7.71], [1.91, 3.33, 10.99], [6.5, 9.67, 5.32], [3.93, 3.37, 2.68], [4.77, 6.01, 1.48], [6.4, 9.59, 10.87], [10.59, 4.99, 9.78], [1.17, 2.83, 4.56], [5.52, 7.64, 3.68], [0.22, 7.41, 10.53], [5.46, 9.04, 8.3], [7.93, 9.01, 3.08], [6.42, 3.41, 4.38], [7.82, 5.09, 9.6], [9.32, 5.4, 6.08], [8.65, 1.74, 8.68], [9.66, 2.64, 5.35], [2.26, 7.81, 1.96], [9.9, 0.58, 3.68], [1.81, 5.11, 2.61], [7.71, 3.43, 6.79], [4.27, 7.74, 6.1], [4.46, 3.89, 7.88], [7.59, 5.86, 3.97], [5.47, 1.4, 6.59], [10.71, 0.66, 7.02], [6.07, 0.75, 9.36], [6.04, 5.4, 6.6], [4.07, 5.43, 4.68], [6.55, 4.05, 1.68], [8.85, 8.06, 10.13]], "Sn": [[0.9, 9.54, 5.43], [9.14, 1.8, 2.15], [7.82, 5.39, 7.53], [1.58, 1.41, 0.53], [3.48, 8.86, 7.76], [0.09, 6.42, 5.75], [6.91, 8.25, 9.42], [10.51, 9.27, 0.08], [0.81, 1.08, 3.62], [3.28, 3.14, 9.34], [8.41, 4.13, 4.63], [9.37, 6.21, 10.78], [5.65, 3.34, 6.29], [1.22, 6.17, 9.25], [2.67, 4.11, 4.14], [6.21, 5.21, 0.07], [4.68, 10.88, 10.55], [2.42, 9.79, 2.17], [7.96, 0.45, 10.03], [0.62, 6.7, 2.21]], "W": [[9.34, 1.76, 6.89], [4.95, 8.84, 4.81]]}}, "density": {"method": "The volume that VASP's r²SCAN+rVV10 gave after the learned potential's quench.", "known_error": "It was 4% from the measured density (root mean square) in 45 oxide glasses and dense films.", "g_per_cm3": 6.66}, "thermal_conductivity": {"method": "Calculated by the harmonic theory of Allen and Feldman, in r²SCAN+rVV10 without spin, by our plane-wave PAW DFT code. That relaxed the cell's atoms again at its volume, to 0.003 eV/Å, and found its force constants by perturbation theory, at 500 eV and Γ. They were interpolated to 4×4×4 wavevectors, with the long-ranged forces of the Born charges. A mode's diffusivity sums its couplings to the others by the heat flux, and we gave that sum's delta function a Gaussian's standard deviation of 1 meV, which is four spacings of the lower half of the modes. The modes have Bose–Einstein statistics, and the structure is frozen at every temperature. Anharmonicity, the long free paths of sound waves, any electrons' heat and a film's interfaces are left out.", "known_error": "It usually reads low, and it failed its check on films. For about 55 bulk oxide glasses at room temperature, it gave a median 0.8 of the measured value, and 0.65 to 1.1 for eight in ten. About a quarter of those were measured as diffusivities, which we multiplied by our own heat capacities. For 19 oxide and nitride films the median was 0.8 too, but that range was 0.5 to 1.6, and it predicted the changes between one laboratory's films no better than assuming none. In–Zn and In–Ga–Zn oxides read 0.45 to 0.75, and no oxide of Hf or Zr could be checked. Other temperatures are nearly unchecked, and the cold values can be much lower still, as Si₃N₄'s was at 100 K.", "at_300_k_w_per_m_k": 0.772, "along_x_y_and_z_at_300_k_w_per_m_k": [0.768, 0.748, 0.801], "by_temperature_w_per_m_k": {"100 K": 0.437, "150 K": 0.571, "200 K": 0.663, "250 K": 0.727, "300 K": 0.772, "400 K": 0.828, "500 K": 0.858, "600 K": 0.877}}, "dielectric_response": {"method": "Perturbation theory in r²SCAN+rVV10 by our DFT code, on a shifted 2×2×2 mesh, with the ions' part from the harmonic modes at Γ. One soft mode can dominate that part in a cell.", "known_error": "These weren't themselves checked against measurements. In 356 oxide cells both constants were a median 2% above those of a method in VASP, whose static constant erred by about 25% against measured oxides. That one was 1.6 to 1.8 times too high for five of nine films with much La or Zr, and only 0.4 to 0.6 of the four highest measured constants, those of Nb₂O₅, SrTa₂O₆, LaLuO₃ and a bismuth borate.", "electronic_dielectric_constant": 4.31, "static_dielectric_constant": 13.7, "mean_born_charges_e": {"In": 3.38, "O": -2.09, "Sn": 4.08, "W": 5.55}}, "run_times": ["r²SCAN+rVV10 relaxation, perturbation theory with a field and Allen–Feldman sums in our DFT code (103 atoms): 690 s on 16 vCPUs (AMD EPYC)."]}